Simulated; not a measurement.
{"formula": "Y3GeOS", "space_group": "P2_1/m", "property": "relaxed structure and formation energy", "method": {"name": "r²SCAN", "program": "dft", "known_error": "On compounds other than oxides and halides in our tests, it missed measured formation enthalpies by 0.06 eV per atom and volumes by 1.6% on average. Its competing phases and elements may have used any of our builds. Put on one zero, their energies agreed within 0.13 meV per atom in nine of ten, but about one magnetic run in fifty ended in another state."}, "notes": ["A learned potential took the relaxation's first steps, and DFT finished it. No distortion of lower symmetry was looked for, except any that an order of spins or orbitals brings, so the crystal may be unstable against one.", "The hull is built from a list of measured and predicted phases of these elements, in the same method. Most of those were relaxed by a learned potential and then loosely by DFT, which in a few left the potential's cell as it was.", "In our tests the cohesive energies of 22 transition metals missed by 0.4 eV per atom on average, and a compound carries its elements' errors in proportion.", "The states at the Fermi level are averaged over about 0.1 eV.", "A label such as Y1 counts that element's sites, in the structure's order.", "Our list of phases has no other structure of this formula, so none was compared."], "structure": {"cell": {"a": 8.164, "b": 3.933, "c": 8.581, "beta": 100.99}, "sites": [["Y", "2e", 0.0928, 0.25, 0.3285], ["Y", "2e", 0.3246, 0.25, 0.9903], ["Y", "2e", 0.5999, 0.25, 0.355], ["Ge", "2e", 0.6685, 0.25, 0.7122], ["O", "2e", 0.5975, 0.25, 0.0932], ["S", "2e", 0.1511, 0.25, 0.6591]], "relaxed_in": "r²SCAN", "before_relaxation": {"source": "a calculated one from the Alexandria database", "space_group": "P2_1/m", "cell": {"a": 8.181, "b": 3.953, "c": 8.62, "beta": 100.84}, "sites": [["Y", "2e", 0.0925, 0.25, 0.3323], ["Y", "2e", 0.3239, 0.25, 0.9907], ["Y", "2e", 0.6011, 0.25, 0.3563], ["Ge", "2e", 0.6691, 0.25, 0.7128], ["O", "2e", 0.5985, 0.25, 0.093], ["S", "2e", 0.1509, 0.25, 0.6599]]}}, "values": {"formation_energy_eV_per_atom": -2.173, "energy_above_hull_meV_per_atom": 87, "cohesive_energy_eV_per_atom": 5.85, "band_gap_eV": 0.0, "states_at_fermi_level_per_eV_per_atom": 0.28, "unenhanced_sommerfeld_coefficient_mJ_per_K2_per_mol_of_atoms": 0.66, "density_g_per_cm3": 4.76, "volume_Å3_per_atom": 22.54, "magnetic_order": "none", "dimensions_of_bonding": 3, "is_polar": false, "nearest_neighbours_Å": {"Y–O": 2.23, "Y–S": 2.78, "Y–Ge": 2.84}, "neighbours": {"Y1": "3 S (1 at 2.78 and 2 at 2.81 Å) and 2 Ge at 2.84 Å [YS₃, with angles of 87 and 89°]", "Y2": "3 O (2 at 2.23 and 1 at 2.24 Å), 1 S at 2.92 Å, 2 Ge at 3.21 Å and 3 Y (2 at 3.45 and 1 at 3.49 Å)", "Y3": "1 O at 2.24 Å, 2 S at 2.85 Å, 3 Ge (2 at 2.92 and 1 at 3.01 Å) and 1 Y at 3.49 Å", "Ge": "7 Y at 2.84 to 3.21 Å", "O": "4 Y (2 at 2.23 and 2 at 2.24 Å)", "S": "6 Y at 2.78 to 2.92 Å [SY₆ octahedron, angles 80 to 100°]"}, "shortest_distances_of_other_pairs_Å": {"Ge–Ge": 3.93}, "lowest_mixture_of_other_formulas": [{"formula": "Y2O2S", "space_group": "P-3m1", "share_of_atoms": 0.417, "formation_energy_eV_per_atom": -3.516, "structure_is_from": "the Materials Project"}, {"formula": "Y5Ge3", "space_group": "P6_3/mcm", "share_of_atoms": 0.333, "formation_energy_eV_per_atom": -0.927, "structure_is_from": "the Materials Project"}, {"formula": "Y3GeS2", "space_group": "Immm", "share_of_atoms": 0.25, "formation_energy_eV_per_atom": -1.944, "structure_is_by_analogy": true}], "energy_above_that_mixture_meV_per_atom": 87}, "notes_on_the_results": {"notes": ["Through its 3 S, Y1 shares edges with 3 Y, and corners with 9 Y (Y–S–Y 87 to 179°). Through its 3 O and 1 S, Y2 shares edges with 4 Y, and corners with 6 Y (Y–O/S–Y 100 to 161°). Through its 1 O and 2 S, Y3 shares edges with 3 Y, and corners with 7 Y (Y–O/S–Y 87 to 179°). That count leaves out Ge.", "The formation energy is relative to hcp Y (ferromagnetic in r²SCAN, unlike the real metal; the moments lower that metal by about 40 meV per Y atom), diamond Ge, O₂ molecules and orthorhombic S₈.", "No lower state came from starting with parallel spins.", "Its electrons could fill whole bands, but these overlap the next by at least 0.90 eV."]}, "run_times": {"relaxation_and_ground_state": ["The learned potential PET-MAD, first guess at the structure, which DFT may not use (12 atoms): 14 s on 4 vCPUs (Intel Xeon).", "r²SCAN single point, 2 runs (12 atoms): 15 s (140 k-points, light settings) and 19 s (36 k-points, spin-polarised) on 4 vCPUs (AMD EPYC).", "r²SCAN single point, 3 runs (12 atoms): from 10 s (336 k-points) to 12 s (140 k-points, spin-polarised, light settings) on 16 vCPUs (AMD EPYC), summing to 33 s.", "r²SCAN relaxation (12 atoms, 150 k-points, 5 steps): 12 s on 16 vCPUs (AMD EPYC).", "r²SCAN single point with band energies (12 atoms, 160 k-points, bands at 253 k-points): 17 s on 16 vCPUs (AMD EPYC).", "Together these used 20 vCPU-minutes."]}}